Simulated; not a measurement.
{"formula": "Rb2K3OsO6", "space_group": "C2/m", "property": "magnetic ground state among collinear orders", "method": {"name": "r²SCAN", "program": "dft", "known_error": "On insulators without a U in our tests, it told rightly whether a magnet has a net moment or is an antiferromagnet in 124 of 135, missed measured ordered moments by 0.4 μB on average, and gave an order to 9 of 22 that really have none. Its competing phases and elements may have used any of our builds. Put on one zero, their energies agreed within 0.13 meV per atom in nine of ten, but about one magnetic run in fifty ended in another state."}, "notes": ["The moments are spins alone, and a site's is that within a sphere whose radius is about 0.4 of its atom's shortest bond. That holds only a third to three quarters of a 4d or 5d ion's spin.", "A label such as O2 counts that element's sites, in the structure's order.", "The values with spin–orbit coupling rest on a further run, with no atom moved and the spins started along c. All the others leave it out.", "The magnetic orders were compared without spin–orbit coupling, which is strong on Os, and can change which is lowest."], "caution": "Some of these results are doubtful; see the notes after them.", "structure": {"cell": {"a": 6.572, "b": 11.328, "c": 6.14, "beta": 111.2}, "sites": [["Rb", "4g", 0, 0.1669, 0], ["K", "2c", 0, 0, 0.5], ["K", "4h", 0, 0.3381, 0.5], ["Os", "2b", 0, 0.5, 0], ["O", "4i", 0.3292, 0, 0.1847], ["O", "8j", 0.1842, 0.3797, 0.1982]], "relaxed_in": "r²SCAN", "starting_structure": "a calculated one from the Alexandria database"}, "values": {"magnetic_order": "antiferromagnetic", "kind_of_order_is_decided_in_this_method": true, "net_moment_μB_per_formula_unit": 0.0, "site_moments_μB": {"Os": [0.4, -0.4], "O2": [0.08, -0.08]}, "with_spin_orbit": {"sizes_of_spin_moments_μB": {"Os": 0.35}}, "without_it_on_the_same_k_points": {"sizes_of_spin_moments_μB": {"Os": 0.4}}, "list_of_orders": [{"order": "the ground state's order (spins opposed in all of the Os–Os pairs at 6.14 Å and none at 6.55 Å)", "energy_meV_per_magnetic_atom": -4.9}, {"order": "spins opposed in none of the Os–Os pairs at 6.14 Å and half at 6.55 Å", "energy_meV_per_magnetic_atom": -1.6}, {"order": "parallel spins", "energy_meV_per_magnetic_atom": 0}, {"order": "spins opposed in all of the Os–Os pairs at 6.14 Å and all at 6.55 Å", "energy_meV_per_magnetic_atom": 1.4}]}, "ground_state": {"method": "r²SCAN", "program": "dft", "energy_above_hull_meV_per_atom": 12}, "notes_on_the_results": {"notes": ["By their coarse meshes of k-points, the list's energies can be several meV off.", "Spins are opposed in all of the Os–Os pairs at 6.14 Å and in none at 6.55 Å. The spins form alternating (001) layers, 5.7 Å apart. With its spins parallel, the net moment is 1.00 μB per formula unit, which counts the spin outside the spheres too.", "This is the lowest state found from seven collinear starts. The list's distances and energies, per Os, are from rougher runs with fewer k-points, on the structure relaxed from parallel spins. With the full k-points, and relaxed only where that promised a gain, this state lies 4.9 meV per Os below parallel spins. Relaxing this order promised next to no gain, so its structure is the one to which the parallel start relaxed. The list leaves out further states, from +3.3 up.", "Without a U, the gap in r²SCAN of a compound with moments on an open d shell can be several times too narrow."]}}